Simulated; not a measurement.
{"material": "amorphous Hf₀.₉Al₀.₁O₁.₉₅ on monolayer WSe₂", "family": "amorphous insulators on monolayer channels", "design": {"channel": "WSe2", "host": "Hf", "guest": "Al", "share": 0.1, "nitrogen": 0}, "what": "one periodic stack of amorphous Hf₀.₉Al₀.₁O₁.₉₅ and monolayer WSe₂, with two interfaces", "formula": "Al4Hf36W12H8O82Se24", "method": "A stack is periodic, with one perfect trigonal prismatic sheet of 12 formula units between the two faces of a film of the insulator. The film was melted and quenched alone by the learned potential PET-MAD, with every mass set to 25 u, and four hydrogens on each face, which extra anions balance (two H₂O in an oxide). Restraints kept it within 21 Å, the anions apart, and each hydrogen on an anion near its face. That potential, with D3's dispersion, laid the sheet on the film and set the stack's height. Then r²SCAN+rVV10 relaxed its atoms for up to about eight steps at Γ, and r²SCAN at one other k-point lined up the sheet and the film's middle by the potentials at their atoms. The insulator's edges are medians over 6 cells of the glass alone, which PET-MAD quenched and r²SCAN relaxed. They are from PBE0 with 1/ε∞ of exact exchange, in one snapshot of PET-MAD's zero-point and 300 K vibrations. The sheet is cut from the 2H crystal, as r²SCAN+rVV10 relaxes that. Its edges are the free sheet's in HSE06, each moved as spin–orbit coupling moves r²SCAN's. The code is our DFT code, but for the crystal, the spin–orbit shifts and the glass's ε∞, which are VASP's.", "check_against_measurements": {"summary": "This method failed its check, against 20 barriers for holes by photoemission on MoS₂ and WS₂ of one or more layers. A change of insulator was 1.31 eV off (root mean square), where 0.5 was allowed and predicting no change gives 1.28. The values were 1.0 eV off, and the worst, one each of TiO₂ and ZnO, 2.5 eV. Three changes of channel on silica were 0.95 eV off, against 0.57. Six conduction edges by internal photoemission were from 0.4 eV too low to 1.4 eV too high. These figures are from before hydrogen was tethered to the anions in the melt. The channel's gap, which the barrier for electrons subtracts, is unchecked, as are the density, the permittivity and the bonds.", "properties": {}}, "caveats": ["The barriers rest on the dipoles of the film's faces, which the potential and the assumed amount of hydrogen set, and the standard errors leave that out. The potential feels no long-range field, and nothing keeps a film unpolarised. So a stack's barriers are for the film's middle, between faces whose own can differ by 2 eV. An insulator that is grown on a sheet may meet it quite differently, and its screening of the sheet's gap isn't included.", "A stack has a gap if r²SCAN gives it over 0.3 eV at its one k-point. The others are averaged in, and the mean is unsound if they are the majority.", "By our own rule, a cell is partly crystallised if its cations' strongest Bragg peak is over half a perfect crystal's. Glassy ones have 0.15 to 0.4 of it, and some lie between.", "The hybrid's gaps of these glasses can miss those of real films by about 2 eV either way. Silica's is 9.9 eV against a measured 8.9 (Afanas'ev and Stesmans, 2000).", "The quick quench leaves defects in some films, such as molecules of water, or silicon with under four anions."], "this_stack": {"electron_barrier_ev": 1.072, "hole_barrier_ev": 3.232, "r2scan_gap_at_one_k_point_ev": 2.288}, "mean_of_all_stacks": {"electron_barrier_ev": 1.352, "hole_barrier_ev": 2.952, "percent_with_a_gap": 100.0}, "partly_crystallised": false, "strongest_bragg_peak_of_the_cations": 0.23, "closest_pair_across_without_hydrogen": {"atoms": "Se–O", "angstrom": 2.89}, "hydrogens_on_no_anion": 0, "oxygens_with_two_or_more_hydrogens": 0, "quench_ps": 13.8, "structure_from_learned_potential": {"lattice_angstrom": [[11.424, 0.0, 0.0], [-5.712, 9.894, 0.0], [0.0, 0.0, 23.731]], "sites_fractional": [["W", 0.1443, 0.645, 0.0685], ["Se", 0.8114, 0.3101, 0.9981], ["Se", 0.8089, 0.3095, 0.1379], ["W", 0.3087, 0.9745, 0.0663], ["Se", 0.9776, 0.6435, 0.9979], ["Se", 0.9769, 0.6437, 0.1383], ["W", 0.1433, 0.1427, 0.0682], ["Se", 0.8098, 0.8099, 0.9984], ["Se", 0.8107, 0.8092, 0.1386], ["W", 0.3119, 0.4773, 0.069], ["Se", 0.9752, 0.1416, 0.9993], ["Se", 0.9775, 0.1431, 0.1387], ["W", 0.477, 0.8096, 0.0683], ["Se", 0.1445, 0.4776, 0.9998], ["Se", 0.1437, 0.4769, 0.1385], ["W", 0.4771, 0.3099, 0.0675], ["Se", 0.142, 0.9765, 0.9972], ["Se", 0.1445, 0.9764, 0.1377], ["W", 0.6436, 0.6433, 0.0684], ["Se", 0.3102, 0.31, 0.9984], ["Se", 0.311, 0.3091, 0.1381], ["W", 0.8095, 0.9756, 0.069], ["Se", 0.4773, 0.643, 0.9983], ["Se", 0.4777, 0.6436, 0.139], ["W", 0.6431, 0.1424, 0.0675], ["Se", 0.3109, 0.8085, 0.9972], ["Se", 0.3107, 0.8114, 0.1381], ["W", 0.8109, 0.4772, 0.0681], ["Se", 0.4772, 0.1431, 0.9969], ["Se", 0.4737, 0.1406, 0.1355], ["W", 0.9769, 0.8097, 0.068], ["Se", 0.6445, 0.4771, 0.9978], ["Se", 0.6433, 0.4756, 0.1379], ["W", 0.9765, 0.3092, 0.0687], ["Se", 0.6441, 0.9758, 0.998], ["Se", 0.6426, 0.977, 0.1386], ["O", 0.2854, 0.118, 0.4768], ["O", 0.7828, 0.5871, 0.5451], ["O", 0.9275, 0.8317, 0.5491], ["O", 0.7336, 0.8021, 0.6613], ["O", 0.0437, 0.5877, 0.3799], ["Hf", 0.0943, 0.9804, 0.4993], ["Hf", 0.0718, 0.252, 0.4093], ["Al", 0.1662, 0.5615, 0.3378], ["O", 0.0915, 0.0369, 0.6537], ["Hf", 0.1951, 0.2038, 0.7054], ["O", 0.6971, 0.2361, 0.3515], ["Hf", 0.1305, 0.5157, 0.6318], ["O", 0.4845, 0.8392, 0.298], ["O", 0.7065, 0.9262, 0.3647], ["O", 0.8073, 0.7765, 0.4382], ["Hf", 0.7488, 0.2912, 0.7838], ["O", 0.171, 0.4165, 0.3628], ["O", 0.27, 0.2985, 0.7847], ["Hf", 0.2725, 0.6598, 0.7497], ["O", 0.3051, 0.7314, 0.4935], ["O", 0.5005, 0.7063, 0.7597], ["O", 0.0768, 0.5284, 0.7123], ["O", 0.2916, 0.7071, 0.3828], ["Hf", 0.5296, 0.7328, 0.6413], ["O", 0.1766, 0.7144, 0.6108], ["O", 0.3924, 0.8455, 0.7912], ["O", 0.5373, 0.5699, 0.6783], ["O", 0.6397, 0.3171, 0.8453], ["Hf", 0.7213, 0.7265, 0.5154], ["O", 0.5556, 0.973, 0.4261], ["O", 0.1675, 0.3269, 0.6554], ["O", 0.0049, 0.4697, 0.2949], ["O", 0.912, 0.2642, 0.7926], ["O", 0.8652, 0.501, 0.7832], ["Hf", 0.1525, 0.7135, 0.4409], ["Hf", 0.4614, 0.3072, 0.7869], ["O", 0.9165, 0.3247, 0.4165], ["O", 0.402, 0.2934, 0.6997], ["O", 0.652, 0.071, 0.7748], ["Hf", 0.8375, 0.0956, 0.735], ["Hf", 0.4023, 0.3372, 0.4608], ["Hf", 0.1114, 0.3185, 0.8135], ["O", 0.3007, 0.5721, 0.2902], ["Hf", 0.2802, 0.947, 0.7941], ["O", 0.1146, 0.2951, 0.8933], ["O", 0.2535, 0.2566, 0.3922], ["O", 0.137, 0.8213, 0.5181], ["O", 0.2568, 0.5095, 0.57], ["O", 0.1446, 0.8764, 0.4171], ["Hf", 0.6111, 0.9598, 0.5089], ["O", 0.9977, 0.3457, 0.5838], ["O", 0.0319, 0.0411, 0.4336], ["O", 0.7468, 0.9036, 0.7689], ["O", 0.1479, 0.7674, 0.7344], ["O", 0.5666, 0.3548, 0.6041], ["O", 0.547, 0.643, 0.5685], ["O", 0.72, 0.4762, 0.3242], ["Hf", 0.1591, 0.2931, 0.5679], ["O", 0.7324, 0.4877, 0.6816], ["Al", 0.5518, 0.4289, 0.6659], ["Hf", 0.3652, 0.45, 0.3421], ["O", 0.4734, 0.0258, 0.5247], ["O", 0.5762, 0.2476, 0.7421], ["O", 0.0514, 0.0905, 0.5537], ["O", 0.3275, 0.6371, 0.6722], ["Hf", 0.8835, 0.9177, 0.3686], ["Hf", 0.9501, 0.6151, 0.7083], ["O", 0.5045, 0.3992, 0.3844], ["O", 0.581, 0.1508, 0.6163], ["O", 0.5912, 0.2465, 0.2408], ["Hf", 0.4455, 0.1806, 0.5581], ["O", 0.2857, 0.0043, 0.5971], ["Hf", 0.399, 0.62, 0.5131], ["Hf", 0.8519, 0.4327, 0.3611], ["Hf", 0.5034, 0.8003, 0.379], ["O", 0.1672, 0.012, 0.7457], ["Hf", 0.174, 0.9182, 0.6696], ["Al", 0.6995, 0.449, 0.4963], ["O", 0.7757, 0.2501, 0.6957], ["O", 0.0623, 0.9961, 0.3265], ["O", 0.7745, 0.1332, 0.4836], ["O", 0.7982, 0.7421, 0.332], ["Hf", 0.8916, 0.9492, 0.614], ["Hf", 0.3175, 0.8545, 0.5584], ["O", 0.5701, 0.9137, 0.6899], ["O", 0.3433, 0.4764, 0.4575], ["O", 0.9862, 0.7637, 0.6477], ["O", 0.208, 0.513, 0.8044], ["Hf", 0.7443, 0.1176, 0.3954], ["O", 0.3355, 0.2982, 0.5497], ["Hf", 0.6651, 0.6823, 0.7431], ["O", 0.9174, 0.1285, 0.3628], ["O", 0.1083, 0.873, 0.8369], ["Hf", 0.6887, 0.595, 0.3856], ["O", 0.878, 0.0881, 0.6566], ["O", 0.8713, 0.7398, 0.7565], ["Hf", 0.7447, 0.3521, 0.6256], ["O", 0.5678, 0.776, 0.4719], ["Hf", 0.9269, 0.3507, 0.5047], ["O", 0.0224, 0.127, 0.7605], ["O", 0.3616, 0.9933, 0.7073], ["O", 0.0786, 0.3012, 0.4903], ["O", 0.5235, 0.6315, 0.3657], ["O", 0.3878, 0.1202, 0.3407], ["O", 0.602, 0.5378, 0.4741], ["O", 0.4177, 0.3707, 0.2819], ["O", 0.5937, 0.5085, 0.7856], ["Hf", 0.2133, 0.0542, 0.377], ["Hf", 0.9791, 0.6766, 0.567], ["Al", 0.5672, 0.8827, 0.7678], ["O", 0.544, 0.292, 0.4904], ["O", 0.4746, 0.8235, 0.5775], ["O", 0.9402, 0.5212, 0.6274], ["Hf", 0.5563, 0.0833, 0.6936], ["O", 0.9316, 0.9735, 0.8647], ["Hf", 0.9894, 0.9202, 0.7963], ["O", 0.7684, 0.3551, 0.54], ["O", 0.377, 0.1271, 0.8253], ["O", 0.7858, 0.4933, 0.4296], ["O", 0.0185, 0.5617, 0.5031], ["Hf", 0.5328, 0.2949, 0.311], ["O", 0.7477, 0.912, 0.5525], ["H", 0.5678, 0.8815, 0.2772], ["H", 0.5916, 0.1618, 0.239], ["H", 0.3694, 0.6629, 0.2783], ["H", 0.9986, 0.4144, 0.2633], ["H", 0.1436, 0.3686, 0.9198], ["H", 0.9747, 0.9813, 0.9004], ["H", 0.8081, 0.5344, 0.7983], ["H", 0.654, 0.3458, 0.884]]}, "structure_after_r2scan": {"lattice_angstrom": [[11.424, 0.0, 0.0], [-5.712, 9.894, 0.0], [0.0, 0.0, 23.731]], "sites_fractional": [["W", 0.0988, 0.5956, 0.0769], ["Se", 0.7657, 0.2613, 0.0059], ["Se", 0.7672, 0.2615, 0.1462], ["W", 0.2643, 0.9268, 0.0757], ["Se", 0.9323, 0.5951, 0.0063], ["Se", 0.9317, 0.5948, 0.1473], ["W", 0.0993, 0.0948, 0.0766], ["Se", 0.7655, 0.7617, 0.0061], ["Se", 0.7654, 0.7613, 0.1473], ["W", 0.2667, 0.4278, 0.0772], ["Se", 0.932, 0.0938, 0.0063], ["Se", 0.9328, 0.0949, 0.1471], ["W", 0.4316, 0.7607, 0.0768], ["Se", 0.1002, 0.4294, 0.0073], ["Se", 0.0987, 0.4277, 0.1471], ["W", 0.432, 0.261, 0.0767], ["Se", 0.0977, 0.9278, 0.0057], ["Se", 0.0992, 0.928, 0.1469], ["W", 0.5991, 0.5951, 0.0765], ["Se", 0.2662, 0.2615, 0.0064], ["Se", 0.2657, 0.2606, 0.1476], ["W", 0.7658, 0.9279, 0.0767], ["Se", 0.432, 0.5943, 0.0064], ["Se", 0.4331, 0.5949, 0.1474], ["W", 0.5986, 0.0947, 0.0763], ["Se", 0.2653, 0.7603, 0.0059], ["Se", 0.2654, 0.762, 0.1472], ["W", 0.7658, 0.4281, 0.0766], ["Se", 0.4321, 0.0948, 0.0057], ["Se", 0.4293, 0.0921, 0.1459], ["W", 0.9318, 0.7614, 0.0766], ["Se", 0.5988, 0.4278, 0.0062], ["Se", 0.599, 0.4285, 0.1468], ["W", 0.9326, 0.2608, 0.0762], ["Se", 0.5987, 0.9274, 0.0064], ["Se", 0.5988, 0.9282, 0.1469], ["O", 0.2987, 0.1328, 0.4759], ["O", 0.7965, 0.6013, 0.5429], ["O", 0.9411, 0.8458, 0.5467], ["O", 0.7473, 0.8163, 0.6587], ["O", 0.0566, 0.6022, 0.3783], ["Hf", 0.1071, 0.9944, 0.4966], ["Hf", 0.0847, 0.2667, 0.4071], ["Al", 0.1791, 0.5764, 0.3357], ["O", 0.1065, 0.0526, 0.6516], ["Hf", 0.2072, 0.2182, 0.7039], ["O", 0.7103, 0.2512, 0.3496], ["Hf", 0.1438, 0.5296, 0.6295], ["O", 0.4965, 0.8546, 0.2962], ["O", 0.72, 0.9414, 0.3629], ["O", 0.8218, 0.7925, 0.4358], ["Hf", 0.7611, 0.3055, 0.781], ["O", 0.1835, 0.4313, 0.3611], ["O", 0.2809, 0.3071, 0.7846], ["Hf", 0.2868, 0.6691, 0.748], ["O", 0.3187, 0.7467, 0.4909], ["O", 0.5123, 0.7195, 0.7556], ["O", 0.0913, 0.5436, 0.7101], ["O", 0.3047, 0.7202, 0.3815], ["Hf", 0.5423, 0.7457, 0.6385], ["O", 0.1908, 0.7301, 0.609], ["O", 0.4051, 0.8568, 0.7883], ["O", 0.5528, 0.5841, 0.6748], ["O", 0.6521, 0.3303, 0.8429], ["Hf", 0.7343, 0.7408, 0.5126], ["O", 0.5705, 0.9886, 0.4244], ["O", 0.1807, 0.3409, 0.6531], ["O", 0.0181, 0.4844, 0.293], ["O", 0.9233, 0.2773, 0.7899], ["O", 0.8794, 0.5157, 0.781], ["Hf", 0.1655, 0.7281, 0.4387], ["Hf", 0.4736, 0.3205, 0.7842], ["O", 0.9294, 0.3391, 0.4143], ["O", 0.4134, 0.3089, 0.6981], ["O", 0.662, 0.0858, 0.7711], ["Hf", 0.8499, 0.1106, 0.732], ["Hf", 0.4156, 0.3524, 0.4584], ["Hf", 0.1196, 0.3252, 0.8129], ["O", 0.3146, 0.5882, 0.2887], ["Hf", 0.2943, 0.9587, 0.7916], ["O", 0.1001, 0.2732, 0.8911], ["O", 0.2663, 0.271, 0.3907], ["O", 0.1509, 0.8361, 0.5163], ["O", 0.2688, 0.5243, 0.5667], ["O", 0.1553, 0.8911, 0.4156], ["Hf", 0.6247, 0.975, 0.5066], ["O", 0.0104, 0.3602, 0.5816], ["O", 0.0457, 0.0571, 0.4315], ["O", 0.7553, 0.9179, 0.7652], ["O", 0.1627, 0.7826, 0.7314], ["O", 0.5786, 0.3655, 0.6035], ["O", 0.5594, 0.6569, 0.5653], ["O", 0.7329, 0.491, 0.3215], ["Hf", 0.1722, 0.3075, 0.5658], ["O", 0.7495, 0.505, 0.6784], ["Al", 0.5671, 0.4421, 0.6654], ["Hf", 0.3779, 0.466, 0.3403], ["O", 0.4857, 0.0394, 0.522], ["O", 0.5927, 0.2681, 0.7365], ["O", 0.0652, 0.1053, 0.5513], ["O", 0.3405, 0.6492, 0.6696], ["Hf", 0.8968, 0.9328, 0.3659], ["Hf", 0.964, 0.6302, 0.7061], ["O", 0.5181, 0.4158, 0.3823], ["O", 0.5979, 0.1642, 0.6127], ["O", 0.5925, 0.2462, 0.2406], ["Hf", 0.4594, 0.1946, 0.5552], ["O", 0.3002, 0.0193, 0.5952], ["Hf", 0.4118, 0.6349, 0.5101], ["Hf", 0.8648, 0.4475, 0.3579], ["Hf", 0.5177, 0.8152, 0.3767], ["O", 0.1801, 0.0258, 0.7441], ["Hf", 0.1884, 0.933, 0.6674], ["Al", 0.7142, 0.4645, 0.4935], ["O", 0.7906, 0.2641, 0.693], ["O", 0.0765, 0.0121, 0.3244], ["O", 0.7887, 0.1485, 0.4821], ["O", 0.8125, 0.7578, 0.3291], ["Hf", 0.9062, 0.9628, 0.6114], ["Hf", 0.3305, 0.8685, 0.5561], ["O", 0.5806, 0.9273, 0.6864], ["O", 0.3589, 0.4932, 0.4536], ["O", 0.9995, 0.7792, 0.6455], ["O", 0.2203, 0.5207, 0.8025], ["Hf", 0.7582, 0.1333, 0.3933], ["O", 0.3495, 0.3157, 0.5469], ["Hf", 0.6792, 0.6979, 0.7398], ["O", 0.931, 0.144, 0.3603], ["O", 0.1237, 0.884, 0.8347], ["Hf", 0.7028, 0.611, 0.3827], ["O", 0.8921, 0.1014, 0.6538], ["O", 0.8852, 0.7552, 0.7546], ["Hf", 0.7596, 0.3667, 0.6231], ["O", 0.5817, 0.7907, 0.4694], ["Hf", 0.9404, 0.3647, 0.5022], ["O", 0.0353, 0.1426, 0.7577], ["O", 0.3758, 0.0105, 0.7052], ["O", 0.0932, 0.3166, 0.4882], ["O", 0.539, 0.648, 0.363], ["O", 0.4023, 0.136, 0.3412], ["O", 0.6163, 0.5529, 0.4718], ["O", 0.4281, 0.3836, 0.2806], ["O", 0.6064, 0.5208, 0.7804], ["Hf", 0.2261, 0.0693, 0.375], ["Hf", 0.9927, 0.6912, 0.5647], ["Al", 0.579, 0.8967, 0.7641], ["O", 0.5584, 0.3079, 0.4882], ["O", 0.4865, 0.836, 0.5746], ["O", 0.955, 0.5364, 0.6251], ["Hf", 0.5694, 0.0985, 0.6905], ["O", 0.9429, 0.9872, 0.8609], ["Hf", 0.0062, 0.933, 0.7954], ["O", 0.7824, 0.3706, 0.5374], ["O", 0.3966, 0.1393, 0.8219], ["O", 0.8002, 0.5092, 0.4269], ["O", 0.0328, 0.5764, 0.5009], ["Hf", 0.5439, 0.3093, 0.3095], ["O", 0.7616, 0.9263, 0.5504], ["H", 0.5762, 0.8964, 0.2731], ["H", 0.5927, 0.1622, 0.2434], ["H", 0.3822, 0.6788, 0.2761], ["H", 0.0113, 0.435, 0.2591], ["H", 0.1223, 0.3332, 0.923], ["H", 0.9909, 0.0499, 0.8911], ["H", 0.8288, 0.5517, 0.8001], ["H", 0.6142, 0.2792, 0.8771]]}, "definitions": "The barrier for holes is the channel's valence edge less the insulator's, and that for electrons is the insulator's conduction edge less the channel's. By our own rule, the glass's valence edge passes over one filled level for every 20 anions, which in oxides usually puts it 0.2 to 0.7 eV under the highest, and with nitrogen can put it further. Its conduction edge passes over up to as many empty levels that are spread over fewer than ten atoms.", "run_times": ["r²SCAN and HSE06 on the channel in our DFT code, 2 runs (3 to 12 atoms): 24 to 45 s each on 16 vCPUs (AMD EPYC, Intel Xeon).", "melt, quench and vibrations of the glass with PET-MAD, 6 runs (103 atoms): 2,058 to 2,235 s each on 4 vCPUs (AMD EPYC).", "r²SCAN relaxation of the glass in our DFT code, 6 runs (103 atoms): 117 to 565 s each on 16 vCPUs (AMD EPYC, Intel Xeon).", "levels of the glass in our DFT code, once with HSE06 and twice with dielectric-dependent PBE0, 6 runs (103 atoms): 446 to 1,844 s each on 16 vCPUs (AMD EPYC, Intel Xeon).", "melt and quench of the film with PET-MAD, 16 runs (130 atoms): 1,021 to 3,167 s each on 4 vCPUs (AMD EPYC, Intel Xeon).", "relaxation of the sheet on the film with PET-MAD and D3, 16 runs (166 atoms): 396 to 770 s each on 4 vCPUs (AMD EPYC, Intel Xeon).", "r²SCAN+rVV10 relaxation of the stack in our DFT code, 16 runs (166 atoms): 118 to 363 s each on 16 vCPUs (AMD EPYC, Intel Xeon)."]}